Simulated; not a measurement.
{"formula": "Rb2PdCl2F4", "space_group": "I4/mmm", "property": "spin–orbit splittings at the band edges", "method": {"name": "r²SCAN with spin–orbit coupling", "program": "dft", "known_error": "In our tests on 11 semiconductors with no atom heavier than tellurium, r²SCAN's split-off energies were typically 5% under the measured ones (in Carrier and Wei, arXiv:cond-mat/0403409), while its gaps are usually too narrow, and its spin splittings have had only one test against measurement (Sakano et al., arXiv:1205.3005)."}, "notes": ["The bands, and so the gap, were made self-consistent with spin–orbit coupling, with no atom moved.", "The crystal has an inversion, which with time reversal keeps every level twofold, so no band's spins are split.", "Coordinates of k are in the reciprocal axes of the conventional cell.", "The remaining notes are on the crystal's structure and ground state.", "In our tests on compounds of Rh, Ir, Pd, Pt or Au with oxygen or a halogen, the gap in r²SCAN was typically 30 to 50% narrower than HSE06's, which may itself be too wide."], "structure": {"cell": {"a": 6.701, "c": 8.105}, "sites": [["Rb", "4d", 0, 0.5, 0.25], ["Pd", "2a", 0, 0, 0], ["Cl", "4e", 0, 0, 0.2846], ["F", "8h", 0.2037, 0.2037, 0]], "relaxed_in": "r²SCAN", "starting_structure": "a calculated one, made by putting other elements into a structure from the Materials Project or the Crystallography Open Database and relaxing it with the learned potential PET-OMat"}, "values": {"r²SCAN_gap_without_the_coupling_eV": 1.72, "r²SCAN_gap_with_the_coupling_eV": 1.66, "valence_top_at": "zone-boundary point k = (0, 0, 1)", "conduction_bottom_at": "zone-boundary point k = (0, 0, 1)", "valence_spin_splitting_meV": 0, "valence_spin_splitting_coefficient_α_eV_Å": 0, "conduction_spin_splitting_meV": 0, "conduction_spin_splitting_coefficient_α_eV_Å": 0}, "ground_state": {"method": "r²SCAN", "program": "dft", "energy_above_hull_meV_per_atom": 26, "magnetic_order": "none"}, "notes_on_the_results": {"notes": ["Without the coupling, neither edge is a threefold level that lies clear of the other bands, so no split-off energy is given."]}, "run_times": {"this_property": ["r²SCAN+SOC single point with band energies (9 atoms, 75 k-points, with a search for the band edges over many further k-points): 7 s on 16 vCPUs (Intel Xeon)."]}}